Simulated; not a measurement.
{"formula": "C5H9Br4FeN2", "space_group": "P2_1", "property": "magnetic ordering temperature, exchange couplings and magnons", "method": {"name": "r²SCAN+rVV10 fit to collinear orders' energies, with a classical Monte Carlo", "program": "The DFT code and UppASD 6.0.2", "known_error": "On insulators in our tests, it came within a quarter of the measured ordering temperature for 8 of 17, and was mostly too high."}, "notes": ["The couplings are from the energies of collinear orders, with the relaxed crystal held. 17 runs were made, in cells of up to 84 atoms. The k-meshes have 8 to 16 points.", "The Curie–Weiss temperature is much rougher than an ordering temperature, and can have the wrong sign where couplings compete.", "A coupling's neighbours are the number of such pairs that an atom of its first site has, on average.", "With the same couplings, quantum spins S would have mean-field and Curie–Weiss temperatures (S + 1)/S times as large as these classical ones.", "For Cr, Mn, Fe and Ni, r²SCAN's couplings are about 1.2 to 2.2 times too strong (judging by Alaei et al., arXiv:2504.15764). Classical spins order too low, which partly hides that in the temperature.", "The remaining notes are on the crystal's structure and ground state.", "Without a U, the gap in r²SCAN+rVV10 of a compound with moments on an open d shell can be several times too narrow.", "r²SCAN+rVV10 can choose the wrong magnetic order, or give one to a crystal that really has none."], "caution": "Some of these results are doubtful; see the notes after them.", "values": {"neel_temperature_K": 15, "mean_field_temperature_K": 34, "curie_weiss_temperature_K": -31, "model_keeps_the_order": true, "magnon_bandwidth_meV": 3.7, "mean_spins_with_what_they_induce_μB": {"Fe": 5.0}, "chief_couplings": [{"pair": "Fe–Fe", "distance_Å": 6.48, "neighbours": 2, "spins": "parallel", "J_meV": 0.22}, {"pair": "Fe–Fe", "distance_Å": 6.68, "neighbours": 2, "spins": "opposed", "J_meV": -0.34}, {"pair": "Fe–Fe", "distance_Å": 8.39, "neighbours": 2, "spins": "opposed", "J_meV": -3.83}, {"pair": "Fe–Fe", "distance_Å": 8.47, "neighbours": 2, "spins": "parallel", "J_meV": -0.01}, {"pair": "Fe–Fe", "distance_Å": 8.59, "neighbours": 2, "spins": "opposed", "J_meV": -0.01}, {"pair": "Fe–Fe", "distance_Å": 9.31, "neighbours": 2, "spins": "opposed", "J_meV": -0.01}]}, "structure": {"cell": {"a": 6.684, "b": 14.039, "c": 6.483, "beta": 90.06}, "sites": [["N", "2a", 0.0877, 0, 0.46], ["N", "2a", 0.1228, 0.4002, 0.4088], ["H", "2a", 0.0998, 0.0672, 0.1742], ["H", "2a", 0.0264, 0.8753, 0.8787], ["H", "2a", 0.1754, 0.1381, 0.3875], ["H", "2a", 0.2758, 0.2954, 0.248], ["H", "2a", 0.1743, 0.459, 0.7108], ["H", "2a", 0.2952, 0.0057, 0.713], ["H", "2a", 0.336, 0.0464, 0.2927], ["H", "2a", 0.43, 0.386, 0.3522], ["H", "2a", 0.3243, 0.2986, 0.5189], ["Fe", "2a", 0.2385, 0.7069, 0.2294], ["C", "2a", 0.0263, 0.9129, 0.7341], ["C", "2a", 0.0832, 0.4536, 0.5739], ["C", "2a", 0.1814, 0.0673, 0.3194], ["C", "2a", 0.159, 0.9757, 0.6518], ["C", "2a", 0.3, 0.3412, 0.381], ["Br", "2a", 0.1032, 0.2188, 0.8523], ["Br", "2a", 0.2772, 0.6945, 0.586], ["Br", "2a", 0.3988, 0.8462, 0.1173], ["Br", "2a", 0.3687, 0.5681, 0.0775]], "relaxed_in": "r²SCAN+rVV10", "starting_structure": "a measured one from the Crystallography Open Database"}, "ground_state": {"method": "r²SCAN+rVV10", "program": "dft", "energy_above_hull_meV_per_atom": 167, "magnetic_order": "antiferromagnetic"}, "notes_on_the_results": {"notes": ["They are fitted to E = −Σ J e·e over pairs of unit vectors, so a positive J favours parallel spins. There are 7 couplings, out to 9.3 Å, which take in those of longer bonds. Of the couplings, 1 is too small to tell from none, and taken as none. The fit has no separate term for one bond within that reach, at 9.32 Å, so its coupling is either missing or taken in by others. The fit misses the energies by 0.00 meV per spin, where those energies span 8.8 meV per spin.", "All of one atom's couplings add up to: Fe +8.78 meV. In such a sum each counts as positive where it favours this order. In the model, parallel spins lie 8.4 meV per spin above this order, with the structure held.", "In the model this order is stable against every small turn, so no spiral, canting or other order lies lower.", "The order's stiffness depends on distant couplings, which stand in for all longer ones, so the Monte Carlo's figure is rough.", "The magnons are from linear spin-wave theory without anisotropy, and long waves travel at 3.4 km/s in the fastest direction and 0.74 in the slowest. But the long waves depend too much on distant couplings for that to be given as a value.", "The remaining notes are on the crystal's structure and ground state.", "The crystal's relaxation moved far from the starting structure.", "Its volume ends 7% smaller than in the measured structure from which it began. The calculation leaves out thermal and zero-point expansion."]}, "run_times": {"this_property": ["r²SCAN+rVV10 single point, 17 runs (spin-polarised): from 16 s (42 atoms, 16 k-points) to 56 s (84 atoms, 8 k-points) on 16 vCPUs, summing to 6.8 min.", "UppASD, classical Heisenberg Monte Carlo temperature scan with the model's ground state and spin waves (4 spins and 24 couplings per cell, supercells of some thousands of spins): 25 s on 16 vCPUs (AMD EPYC).", "Together these used 1.9 vCPU-hours."]}}